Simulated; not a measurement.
{"formula": "La3BO3N2", "space_group": "Pnma", "property": "dielectric response", "method": {"name": "r²SCAN perturbation theory, at 0 K", "program": "dft", "known_error": "In our tests against measurements, in r²SCAN, electronic permittivities of main-group and closed-shell compounds were typically 4% too high (65 crystals), and static ones from 20 to 40 were 16% off (20, mostly measured at room temperature)."}, "notes": ["In our tests on crystals that have gaps under 1.5 eV and no Pb or Bi, the electronic permittivity was up to 40% off.", "The indices and the reflectance, at normal incidence, hold well below the gap and above the vibrations, and the polarisability is by Clausius and Mossotti's relation. A single permittivity is a mean over directions, and the single index and the reflectance follow from the mean electronic permittivity. The principal indices are listed lowest first, and the birefringence is their spread.", "Tensors have x along a and y in the plane of a and b, and a Born tensor is that of the atom at its site's listed position, with a row for each direction of the field. An element's sites are numbered in the structure's order.", "The listed frequencies are harmonic, at Γ and transverse, with each degenerate set given once. Stability away from Γ wasn't calculated.", "The remaining notes are on the crystal's structure and ground state.", "The gap in r²SCAN is typically 20 to 30% too narrow, by our tests."], "caution": "Some of these results are doubtful; see the notes after them.", "structure": {"cell": {"a": 12.721, "b": 3.706, "c": 11.029}, "sites": [["La", "4c", 0.1146, 0.25, 0.1101], ["La", "4c", 0.1275, 0.25, 0.7253], ["La", "4c", 0.3844, 0.25, 0.9172], ["B", "4c", 0.2902, 0.25, 0.4181], ["O", "4c", 0.4032, 0.25, 0.4211], ["O", "4c", 0.4464, 0.25, 0.7102], ["O", "4c", 0.4668, 0.25, 0.1102], ["N", "4c", 0.2329, 0.25, 0.5319], ["N", "4c", 0.2384, 0.25, 0.3002]], "relaxed_in": "r²SCAN", "starting_structure": "a calculated one from the Materials Project"}, "values": {"static_permittivity": 24.7, "electronic_permittivity": 5.21, "ionic_permittivity": 19.5, "refractive_index": 2.28, "principal_refractive_indices": [2.248, 2.264, 2.338], "birefringence": 0.09, "reflectance_below_the_gap": 0.153, "electronic_polarisability_Å3_per_formula_unit": 18.1, "static_permittivity_tensor": [[23.8, 0, 0], [0, 27.8, 0], [0, 0, 22.5]], "electronic_permittivity_tensor": [[5.05, 0, 0], [0, 5.12, 0], [0, 0, 5.47]], "born_charges_e": [{"site": "La1", "mean": 4.29, "tensor": [[3.87, 0, -0.38], [0, 4.83, 0], [-0.23, 0, 4.16]]}, {"site": "La2", "mean": 4.25, "tensor": [[4.38, 0, 0], [0, 4.09, 0], [0.03, 0, 4.27]]}, {"site": "La3", "mean": 3.81, "tensor": [[3.66, 0, 0.09], [0, 3.88, 0], [0.03, 0, 3.87]]}, {"site": "B", "mean": 1.53, "tensor": [[2.12, 0, -0.15], [0, -0.32, 0], [0.02, 0, 2.8]]}, {"site": "O1", "mean": -2.28, "tensor": [[-3.12, 0, 0.04], [0, -1.48, 0], [0.1, 0, -2.25]]}, {"site": "O2", "mean": -2.96, "tensor": [[-2.91, 0, -0.56], [0, -3.09, 0], [-0.37, 0, -2.87]]}, {"site": "O3", "mean": -2.86, "tensor": [[-2.9, 0, 0.05], [0, -2.98, 0], [0.04, 0, -2.71]]}, {"site": "N1", "mean": -2.9, "tensor": [[-2.55, 0, 0.36], [0, -2.4, 0], [0.25, 0, -3.75]]}, {"site": "N2", "mean": -2.88, "tensor": [[-2.57, 0, 0.02], [0, -2.55, 0], [-0.04, 0, -3.52]]}], "infrared_active_frequencies_cm-1": [77, 83, 92, 97, 98, 116, 136, 147, 149, 151, 166, 183, 184, 195, 199, 211, 215, 221, 240, 253, 257, 275, 281, 299, 348, 387, 394, 409, 460, 489, 496, 581, 600, 614, 617, 769, 873, 877, 1056, 1069, 1125, 1189], "permittivity_that_each_adds": [0.01, 0.49, 0.13, 0.0, 0.69, 0.01, 0.12, 0.28, 1.03, 0.18, 0.05, 2.01, 0.54, 0.01, 5.02, 1.27, 3.26, 0.02, 0.49, 1.46, 0.68, 0.25, 0.08, 0.03, 0.44, 0.1, 0.27, 0.21, 0.01, 0.03, 0.01, 0.0, 0.0, 0.0, 0.0, 0.02, 0.0, 0.01, 0.11, 0.01, 0.19, 0.0], "other_optical_frequencies_cm-1": [54, 63, 66, 74, 79, 79, 83, 88, 89, 91, 97, 102, 103, 110, 125, 142, 149, 151, 159, 162, 164, 182, 190, 191, 193, 198, 205, 207, 222, 233, 241, 244, 246, 250, 259, 266, 267, 289, 295, 299, 338, 358, 368, 394, 395, 396, 414, 432, 448, 482, 582, 601, 607, 616, 769, 770, 770, 874, 875, 1073, 1106, 1127, 1179], "highest_polar_longitudinal_frequency_cm-1": 1191}, "ground_state": {"method": "r²SCAN", "program": "dft", "energy_above_hull_meV_per_atom": 7, "magnetic_order": "none"}, "notes_on_the_results": {"notes": ["The k-mesh may be coarse for the vibrations. It wasn't refined further, since a small error in their forces would change the static permittivity by under 4%.", "The least direct gap is only 1.50 eV in r²SCAN, whose gaps are usually too narrow, so the electronic permittivity and the figures that grow with it may be too large. In our tests r²SCAN's ε∞ was 7% above measurement in GaAs, but 29% in Cu₂O, whose band edge has d states.", "Of the 19.5 that the ions add to the mean permittivity, 5.02 comes from the vibration at 199 cm⁻¹ (kinetic energy 45% N, 41% O and 10% La), 3.26 from that at 215 cm⁻¹ (45% N, 34% O and 14% La) and 2.01 from that at 183 cm⁻¹ (59% La and 30% O). The lowest vibration that adds 0.1 or more is at 83 cm⁻¹ (95% La), and adds 0.49. The polar vibrations' mean frequency, weighted by what each adds and taken over inverse squares, is 182 cm⁻¹.", "The lowest optical vibration's kinetic energy is 93% La, and the highest one's 67% B and 32% N.", "The structure's symmetry forbids piezoelectricity."]}, "run_times": {"this_property": ["r²SCAN DFPT Γ-point phonons, permittivity and Born charges with their ground state (36 atoms, 60 k-points, further k-points of its own for the field's response): 5.7 min on 16 vCPUs (AMD EPYC)."]}}